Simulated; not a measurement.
{"formula": "Ag6AlF8", "space_group": "P-3m1", "property": "electric field gradients and quadrupole couplings", "method": {"name": "r²SCAN", "program": "dft", "known_error": "In our tests on 74 crystals, 83 quadrupole couplings of various elements lay typically 10% from the measured ones, and within 25% four times in five, though small ones can be far off."}, "notes": ["The gradients are for atoms at rest. Vzz is the tensor's principal value of largest size. A coupling is the size of eQVzz/h, for the isotope's tabulated quadrupole moment Q (Stone, IAEA, INDC(NDS)-0833, 2021). A site's number counts its element's sites in the structure's order."], "caution": "Some of these results are doubtful; see the notes after them.", "values": {"sites": {"Ag": {"Vzz_1e21_V_per_m2": 6.51, "asymmetry": 0.67}, "Al": {"Vzz_1e21_V_per_m2": 0.03}, "F1": {"Vzz_1e21_V_per_m2": 3.54, "asymmetry": 0.0}, "F2": {"Vzz_1e21_V_per_m2": -6.6, "asymmetry": 0.53}}}, "structure": {"cell": {"a": 6.694, "c": 5.797}, "sites": [["Ag", "6i", 0.4757, 0.5243, 0.238], ["Al", "1a", 0, 0, 0], ["F", "2d", "1/3", "2/3", 0.5472], ["F", "6i", 0.1275, 0.8725, 0.8204]], "relaxed_in": "r²SCAN", "starting_structure": "a calculated one from the Alexandria database"}, "ground_state": {"method": "r²SCAN", "program": "dft", "energy_above_hull_meV_per_atom": 119, "magnetic_order": "none"}, "notes_on_the_results": {"notes": ["By Löwdin's projections, Al's p orbital along the axis of Vzz holds 0.36 electrons, and the two across it 0.40 each on average. These counts move charge from anions to cations, so they compare only between sites with like neighbours, and to about 0.03 electron. In our tests an imbalance of under 0.2 electron followed the gradient poorly.", "At Ag, F1 and F2, a coarser mesh of k-points may change the gradient by up to a quarter, or by 0.04 × 10²¹ V/m² where it is small.", "At Al the asymmetry comes out as 0.00, with Vzz along c, and 27Al's coupling and highest NQR line as 0.122 and 0.037 MHz. Only Vzz is given as a value, and it shows only that the gradient is near zero, since in a metal so small a one may be mostly the k-mesh's noise.", "The remaining notes are on the crystal's structure and ground state.", "The ground state's Fermi level lies about 1.3 eV above a gap of about 0.4 eV, with 1 electron between them for every 15 atoms."]}, "run_times": {"this_property": ["r²SCAN single point with electric field gradients, 2 runs (15 atoms): 10 s (486 k-points) and 20 s (900 k-points) on 16 vCPUs (Intel Xeon).", "r²SCAN single point (15 atoms, 486 k-points): 8 s on 16 vCPUs (AMD EPYC).", "Together these used 10 vCPU-minutes."]}}